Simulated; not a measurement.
{"formula": "TlAuI3", "space_group": "C2/m", "property": "spin–orbit splittings at the band edges", "method": {"name": "r²SCAN with spin–orbit coupling", "program": "dft", "known_error": "In our tests on 11 semiconductors with no atom heavier than tellurium, r²SCAN's split-off energies were typically 5% under the measured ones (in Carrier and Wei, arXiv:cond-mat/0403409), while its gaps are usually too narrow, and its spin splittings have had only one test against measurement (Sakano et al., arXiv:1205.3005)."}, "notes": ["The bands, and so the gap, were made self-consistent with spin–orbit coupling, with no atom moved.", "The crystal has an inversion, which with time reversal keeps every level twofold, so no band's spins are split.", "Coordinates of k are in the reciprocal axes of the conventional cell."], "caution": "The crystal's structure or ground state is in some doubt; see the notes after the results.", "values": {"r²SCAN_gap_without_the_coupling_eV": 0.69, "r²SCAN_gap_with_the_coupling_eV": 0.62, "valence_top_at": "near k = (0.58, 0, −0.5)", "conduction_bottom_at": "zone-boundary point k = (0.5, 0.5, 0)", "valence_spin_splitting_meV": 0, "valence_spin_splitting_coefficient_α_eV_Å": 0, "conduction_spin_splitting_meV": 0, "conduction_spin_splitting_coefficient_α_eV_Å": 0}, "structure": {"cell": {"a": 12.472, "b": 7.799, "c": 8.568, "beta": 115.45}, "sites": [["Tl", "4i", 0.2013, 0, 0.7054], ["Au", "2a", 0, 0, 0], ["Au", "2d", 0, 0.5, 0.5], ["I", "4i", 0.2306, 0, 0.1245], ["I", "8j", 0.0525, 0.2603, 0.3207]], "relaxed_in": "r²SCAN+rVV10", "starting_structure": "a calculated one from the Alexandria database"}, "ground_state": {"method": "r²SCAN+rVV10", "program": "dft", "energy_above_hull_meV_per_atom": 13, "magnetic_order": "none"}, "notes_on_the_results": {"notes": ["Without the coupling, neither edge is a threefold level that lies clear of the other bands, so no split-off energy is given.", "The remaining notes are on the crystal's structure and ground state.", "The crystal lies 13 meV per atom above another structure of this formula, one built by analogy with a form of KAuI₃, in space group P2_1/c.", "In our tests on compounds of Rh, Ir, Pd, Pt or Au with oxygen or a halogen, so narrow a gap in r²SCAN+rVV10 was typically 45 to 65% narrower than HSE06's, which may itself be too wide."]}, "run_times": {"this_property": ["r²SCAN single point, 2 runs (10 atoms): 18 s (24 k-points) and 41 s (100 k-points) on 4 vCPUs (Intel Xeon).", "r²SCAN single point with band energies (10 atoms, 60 k-points, bands at 117 k-points): 20 s on 16 vCPUs (Intel Xeon).", "r²SCAN single point with band energies, 2 runs (10 atoms, 60 k-points): 32 s (bands at 15 k-points) and 37 s (bands at 27 k-points) on 4 vCPUs (Intel Xeon).", "r²SCAN+SOC single point with band energies (10 atoms, 48 k-points, with a search for the band edges over many further k-points): 37 s on 16 vCPUs (Intel Xeon).", "Together these used 24 vCPU-minutes."]}}